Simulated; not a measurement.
{"formula": "V6MnRu", "space_group": "Amm2", "property": "Mössbauer parameters", "of": {"nucleus": "99Ru"}, "method": {"name": "r²SCAN", "program": "dft", "known_error": "In our tests its isomer shifts missed 11 measured ones by 0.06 mm/s on average, of a range of 1.9."}, "notes": ["The parameters are for atoms at rest. Velocities are for the γ ray of 89.4 keV. The coupling is eQVzz, for the excited level's tabulated quadrupole moment Q of +231 mb (Stone, IAEA, INDC(NDS)-0833, 2021).", "The hyperfine field rests on the calculated magnetic order, leaves out its orbital and dipolar parts, which can be as large, and isn't given as a value. In our tests on two oxides, with parallel spins, it was 0.9 and 2.9 times the measured one.", "The isomer shift is against Ru metal, from the density at the nucleus by a straight line that is fitted to the measured shifts of 11 sites. Four of those are complex ions, which we calculated in salts of our own choice. We haven't compared this nucleus's calculated couplings with measured ones.", "The gradients are those of the magnetic state, whose order, uneven filling of the orbitals or slight distortion can give a site a gradient or an asymmetry that the structure's symmetry forbids.", "The remaining notes are on the crystal's structure and ground state.", "r²SCAN can give a metal moments that are too large, or that the real one lacks, and can choose the wrong order."], "structure": {"cell": {"a": 4.175, "b": 5.937, "c": 8.308}, "sites": [["V", "2a", 0, 0, 0], ["V", "2b", 0.5, 0, 0.244], ["V", "4d", 0, 0.2474, 0.2461], ["V", "4e", 0.5, 0.2476, 0.4959], ["Mn", "2a", 0, 0, 0.4933], ["Ru", "2b", 0.5, 0, 0.7456]], "relaxed_in": "r²SCAN", "starting_structure": "a calculated one from the Alexandria database"}, "values": {"sites": {"Ru": {"isomer_shift_mm_per_s": 0.3, "quadrupole_coupling_mm_per_s": -0.17, "Vzz_1e21_V_per_m2": -2.23, "asymmetry": 0.18, "Vzz_axis": "along b", "contact_hyperfine_field_T": null}}}, "ground_state": {"method": "r²SCAN", "program": "dft", "energy_above_hull_meV_per_atom": 41, "magnetic_order": "ferrimagnetic"}, "notes_on_the_results": {"notes": ["At Ru the calculation gives a contact hyperfine field of size 1.8 T.", "By Löwdin's projections, Ru's d orbitals hold 7.36 electrons, and dxy + dx²−y² − (dxz + dyz)/2 − dz² is 0.00, with z along the axis of Vzz. These counts move charge from anions to cations, so they compare only between sites with like neighbours, and to about 0.03 electron. A positive imbalance makes Vzz more positive, but uneven p orbitals, which aren't counted, often outweigh it."]}, "run_times": {"this_property": ["r²SCAN single point with electric field gradients, 2 runs (8 atoms, spin-polarised): 2.2 min (1,936 k-points) and 3.8 min (3,920 k-points) on 16 vCPUs (AMD EPYC).", "r²SCAN single point (8 atoms, 864 k-points, spin-polarised): 95 s on 16 vCPUs (AMD EPYC).", "Together these used 2.0 vCPU-hours."]}}